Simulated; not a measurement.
{"film": "densified amorphous SiO₂", "guest": "La", "charge": "+1", "method": "Plane-wave PAW DFT in our DFT code, at Γ, in fixed periodic cells with one added atom of the guest. Many starts were proposed by a learned potential, and r²SCAN found every structure here, with a cutoff of 330 eV, coarse grids and a held total spin. Energies are single points at those structures, with a free spin and the program's search for lower electronic states, in r²SCAN, r²SCAN+rVV10 and PBEsol at 570 eV, and in HSE06 and DD-PBE0 at 510 eV. (The cutoffs are smooth, and the program's warnings quote their upper ends, 10% higher.) Another method may prefer another site, spin or path than r²SCAN's. DD-PBE0 is PBE0 with 1/ε∞ of exact exchange, here 0.43. A full shell with a wide gap was tested for a magnetic state only in r²SCAN. There is no spin–orbit coupling, and no thermal or zero-point term. A cell's highest filled and lowest empty Kohn–Sham levels are given where they lie at the guest, shifted for its images, which can put them outside the gap.", "cells": "The film is modelled by 5 periodic cells, with no surface, which were chosen from 12 for a low energy and a wide gap. Each was built from chosen groups, with no dangling bond, by Wooten, Winer and Weaire's bond switching on our own rough springs, at a chosen 2.7 g/cm³, so its chemistry is assumed, and a deposited film has more defects. The learned potential PET-MAD-S 1.6 then relaxed each, with or without a brief anneal, and kept whichever of 40 or more local disturbances lowered it, and r²SCAN+rVV10 relaxed it to zero stress. This record uses 2 of them.", "check_against_measurements": "This film and charge haven't been checked. In the method's main check, which it missed, singly charged ions' barriers in SiO₂ and As₂Se₃ were about a quarter too low. Six looser comparisons were from 56% too low to 31% too high, and four disputed or doubtful measurements were missed by factors of 2 to 9.", "known_errors": "Cells' barriers scatter by a median 21% of their mean. A missed chain leaves a barrier too high, and a missed site too low. Searched twice as hard from another seed, 11 barriers under 2.8 eV moved by a mean of 7% (37% at worst). Higher ones are usually too high: 11 moved by a mean of 12% (39% at worst), mostly downwards. The RPA, at r²SCAN's structures, differed from 113 full shells' barriers by a mean of 4%, and VASP's r²SCAN from 14 barriers by 1%. In cells four times as large, 9 barriers at charge +1 moved by a mean of 1.4%, and 3 other saddles weren't found again. Real films have rarer and deeper traps, and other defects, than a few small cells do.", "film_alone": {"atoms_in_a_cell": {"Si": 40, "O": 80}, "density_g_per_cm3": 2.57, "r²SCAN_permittivity_at_Γ_as_a_median_of_three_cells": {"static": 4.32, "optical": 2.33}, "gap_at_Γ_eV": {"r²SCAN": 6.37, "r²SCAN+rVV10": 6.26, "PBEsol": 5.62, "HSE06": 7.54, "DD-PBE0": 10.23}}, "definitions": "A cell's barrier is the highest top on the lowest chain of hops found that takes the guest from its lowest site to a site at least 10 Å away, and counts from the lowest site. The search, in r²SCAN, pulled the guest from the low sites in many directions, ran elastic bands between some of them, converged the saddles that mattered, and relaxed to both sides of each. The other methods were run only at the first site and r²SCAN's one or two highest tops, so they can miss their own highest. It's that atom's own barrier, with no field and no other defect. The charge is the whole cell's, and the barrier has no correction for its images. The film's strain energy is that of its atoms as they stand, with the guest taken away, over the untouched film. Its lasting change compares the last site with the first, each emptied and relaxed. Two of the film's atoms count as bonded up to 0.33 Å over their covalent radii's sum, unless both are Si, Ge, B or P and they share two or more N, O or C neighbours. A bond is listed as broken or made only if their distance also changes by over 0.5 Å, and a metal's contacts with metals, Si or Ge aren't listed.", "this_charge's_mean_energy_over_the_stablest_at_mid-gap_eV": {"r²SCAN": 0.0, "HSE06": 0.0}, "mean_barrier_eV": {"r²SCAN": 3.2, "r²SCAN+rVV10": 3.14, "PBEsol": 2.79, "HSE06": 3.32, "DD-PBE0": 3.45}, "methods_spread_percent_of_r²SCAN's": 21, "methods_agree_on_the_cells'_order": true, "rates": {"about": "log₁₀ of the rate a second of such a move, from each method's mean barrier, with an assumed prefactor of 10¹³ a second, no field, and the film and the charge unchanged. An error of 0.2 eV is 1.5 powers of ten at 400 °C.", "100 °C": {"r²SCAN": -30.2, "r²SCAN+rVV10": -29.4, "PBEsol": -24.7, "HSE06": -31.8, "DD-PBE0": -33.6, "r²SCAN's_slowest_and_fastest_cells": [-34.5, -26.0]}, "400 °C": {"r²SCAN": -11.0, "r²SCAN+rVV10": -10.5, "PBEsol": -7.9, "HSE06": -11.9, "DD-PBE0": -12.8, "r²SCAN's_slowest_and_fastest_cells": [-13.3, -8.6]}}, "by_cell": {"cell 1": {"search": "13 paths that a learned potential proposed, 1098 pulls (164 of them drawing together atoms of the film that had lost a bond) and 27 bands met 254 sites and 89 converged saddles, in 32,384 force calls, of which the last 3,867 gained little or nothing.", "barrier_eV": {"r²SCAN+rVV10": 3.43, "PBEsol": 3.15, "HSE06": 3.7, "DD-PBE0": 3.9}, "r²SCAN": {"lowest_site": {"film's_bonds_changed": {"broken": {"Si–O": 2}, "made": {"Si–Si": 1}}, "neighbours_Å": "O 2.17, O 2.18, O 2.51, O 2.62, O 2.75, O 2.77, O 2.80, O 2.91", "cell's_moment_μB": 0, "lowest_empty_level": {"over_the_film's_valence_edge_eV": 5.51, "share_on_the_guest": 0.85}, "film's_strain_energy_eV": 9.27, "atoms_within_3.6_Å_of_the_guest_xyz": "O 0.65 1.70 -1.19; O 1.87 0.18 1.12; O -1.04 1.44 1.77; O 0.80 -2.40 -0.67; O 2.21 -0.42 -1.57; O -2.09 -1.77 0.39; O -0.43 -0.57 -2.71; O -0.04 -2.34 1.73; Si 1.88 1.16 -2.08; Si -1.65 -2.13 1.92; Si 1.96 -2.00 -1.77; O -1.98 -0.80 2.77; Si 0.78 -3.34 0.71; Si -1.41 0.65 3.17; Si -1.24 3.05 1.34"}, "highest_top": {"distance_from_the_lowest_site_Å": 6.1, "film's_bonds_changed_since_then": {"broken": {"Si–Si": 1}, "made": {"Si–O": 2}}, "neighbours_Å": "O 2.42, O 2.53, O 2.58, O 2.60, O 2.64, O 2.81, O 2.88, O 3.01", "guest's_Bader_charge_e": 1.52, "cell's_moment_μB": 0.0, "guest's_Hirshfeld_moment_μB": 0.1, "lowest_empty_level": {"over_the_film's_valence_edge_eV": 5.56, "share_on_the_guest": 0.61}, "film's_strain_energy_eV": 2.25, "atoms_within_3.6_Å_of_the_guest_xyz": "O 0.77 -2.29 0.07; O -2.03 1.42 -0.54; O 0.09 1.75 -1.90; O 1.87 1.50 0.99; O -2.25 -1.39 0.14; O -0.78 -1.96 -1.86; O 2.06 -0.94 1.78; Si -1.02 2.62 -1.07; O -0.15 3.00 0.26; Si 0.44 -2.95 -1.40; Si 3.00 0.37 1.43; Si 2.02 -2.44 1.10; Si -2.35 -2.00 -1.40; Si 1.16 2.99 1.23; O -0.21 0.71 3.38; Si 0.51 1.03 -3.35; O -0.79 -1.94 2.90; Si -3.18 -0.83 1.42"}, "hops": [{"top_eV": 2.23, "neighbours_at_the_top_Å": "O 2.04, O 2.48, O 2.66, O 2.76, O 2.77, Si 2.83, O 2.85, O 3.07, O 3.26", "next_site_eV": 1.75, "neighbours_there_Å": "O 2.18, O 2.50, O 2.56, O 2.86, O 2.88, O 2.89, O 2.90, O 2.94, Si 2.97, O 3.27", "guest_moves_Å": 4.1, "film's_largest_move_Å": 1.5, "lesser_sites_passed": 3}, {"top_eV": 2.35, "neighbours_at_the_top_Å": "O 2.31, O 2.48, O 2.51, O 2.73, Si 2.81, O 2.84, O 2.85, O 2.86, O 3.32", "next_site_eV": 0.81, "neighbours_there_Å": "O 2.19, O 2.49, O 2.51, O 2.73, O 2.81, Si 2.89, O 2.90, O 2.92, O 3.29", "guest_moves_Å": 3.1, "film's_largest_move_Å": 1.0, "lesser_sites_passed": 1}, {"neighbours_at_the_top_Å": "O 2.42, O 2.53, O 2.58, O 2.60, O 2.64, O 2.81, O 2.88, O 3.01", "next_site_eV": 2.66, "neighbours_there_Å": "O 2.27, O 2.45, O 2.47, O 2.64, O 2.78, O 2.82, Si 2.89, O 3.21", "guest_moves_Å": 1.6, "film's_largest_move_Å": 1.4}, {"top_eV": 3.26, "neighbours_at_the_top_Å": "O 2.17, O 2.57, O 2.64, Si 2.69, O 2.72, O 3.10, O 3.12", "next_site_eV": 1.92, "neighbours_there_Å": "O 2.17, O 2.49, O 2.57, O 2.69, O 2.70, Si 2.77, O 2.98, O 3.22, O 3.27", "guest_moves_Å": 2.9, "film's_largest_move_Å": 0.4}, {"top_eV": 2.57, "neighbours_at_the_top_Å": "O 2.48, O 2.54, O 2.61, O 2.61, Si 2.71, O 2.74, O 2.88", "next_site_eV": 1.56, "neighbours_there_Å": "O 2.33, O 2.34, O 2.35, O 2.57, O 2.69, O 2.77, O 2.99", "guest_moves_Å": 0.5, "film's_largest_move_Å": 1.4, "lesser_sites_passed": 2}, {"top_eV": 2.38, "neighbours_at_the_top_Å": "O 2.10, O 2.30, O 2.48, O 2.79, O 2.84, O 2.85", "next_site_eV": 2.34, "neighbours_there_Å": "O 2.13, O 2.30, O 2.54, O 2.66, O 2.69, O 2.87, O 3.13", "guest_moves_Å": 2.1, "film's_largest_move_Å": 0.5}], "film's_bonds_changed_at_the_end": {"broken": {"Si–O": 3, "Si–Si": 1}, "made": {"Si–Si": 1, "Si–O": 4}}, "lasting_change_in_the_film_eV": 0.0}}, "cell 2": {"search": "5 paths that a learned potential proposed, 375 pulls (19 of them drawing together atoms of the film that had lost a bond) and 58 bands met 119 sites and 25 converged saddles, in 11,532 force calls, of which the last 7,467 gained little or nothing.", "barrier_eV": {"r²SCAN": 2.89, "r²SCAN+rVV10": 2.85, "PBEsol": 2.44, "HSE06": 2.93, "DD-PBE0": 3.01}, "r²SCAN": {"lowest_site": {"film's_bonds_changed": {"broken": {"Si–O": 2}, "made": {"Si–Si": 1}}, "neighbours_Å": "O 2.11, O 2.13, O 2.76, O 2.77, O 2.92", "cell's_moment_μB": 0, "lowest_empty_level": {"over_the_film's_valence_edge_eV": 4.79, "share_on_the_guest": 0.9}, "film's_strain_energy_eV": 9.01, "atoms_within_3.6_Å_of_the_guest_xyz": "O -1.62 0.70 -1.15; O -1.58 -1.17 0.82; O -0.68 2.39 1.19; O 1.17 -0.56 2.44; O 0.37 -2.27 -1.79; O 1.30 3.18 -0.31; O 1.57 -3.11 0.36; O 3.19 0.88 1.40; Si -3.09 -1.72 0.64"}, "highest_top": {"distance_from_the_lowest_site_Å": 2.1, "film's_bonds_changed_since_then": {"made": {"Si–O": 1}}, "neighbours_Å": "O 1.99, O 2.50, O 2.57, O 2.74, O 2.85, O 3.18", "guest's_Bader_charge_e": 2.13, "cell's_moment_μB": 0, "lowest_empty_level": {"over_the_film's_valence_edge_eV": 4.68, "share_on_the_guest": 0.8}, "film's_strain_energy_eV": 8.69, "atoms_within_3.6_Å_of_the_guest_xyz": "O -1.65 1.07 0.26; O 1.82 1.00 1.39; O -0.15 -2.20 -1.31; O -0.17 -0.14 2.73; O 2.18 -1.58 -0.95; Si -2.78 0.45 -0.93; Si 1.42 0.11 2.76; O -1.89 1.43 -2.05; O -1.96 -1.68 1.85; Si 1.24 -2.06 -2.19; Si -2.85 -1.66 0.40; O 2.22 -1.25 2.44; O 1.08 -0.85 -3.25"}, "hops": [{"top_eV": 2.89, "neighbours_at_the_top_Å": "O 1.99, O 2.50, O 2.57, O 2.74, O 2.85, O 3.18", "next_site_eV": 2.25, "neighbours_there_Å": "O 2.09, O 2.40, O 2.58, O 2.61, O 2.63, Si 2.88, O 2.88, O 2.99", "guest_moves_Å": 3.2, "film's_largest_move_Å": 1.3}, {"top_eV": 2.59, "neighbours_at_the_top_Å": "O 2.17, O 2.35, O 2.62, O 2.64, O 2.68, O 2.71, Si 2.85, O 2.85, O 2.88", "next_site_eV": 1.57, "neighbours_there_Å": "O 2.24, O 2.30, O 2.42, O 2.64, O 2.81, Si 2.92, O 3.14", "guest_moves_Å": 1.8, "film's_largest_move_Å": 1.3}, {"top_eV": 2.22, "neighbours_at_the_top_Å": "O 2.26, O 2.34, O 2.38, O 2.54, Si 2.75, O 2.76, O 2.85", "next_site_eV": 1.63, "neighbours_there_Å": "O 2.18, O 2.49, O 2.56, O 2.63, O 2.76, Si 2.77, O 2.86", "guest_moves_Å": 1.6, "film's_largest_move_Å": 1.5}, {"top_eV": 1.84, "neighbours_at_the_top_Å": "O 2.11, O 2.52, Si 2.80, O 2.87, O 2.91, O 2.97, O 3.06, O 3.27", "next_site_eV": 0.72, "neighbours_there_Å": "O 2.09, O 2.50, O 2.56, O 2.60, O 2.71, O 2.90, Si 3.24", "guest_moves_Å": 2.3, "film's_largest_move_Å": 0.6}, {"top_eV": 2.58, "neighbours_at_the_top_Å": "O 2.37, O 2.49, O 2.52, O 2.67, O 2.79, O 2.81, O 3.08", "next_site_eV": 1.06, "neighbours_there_Å": "O 2.19, O 2.49, O 2.66, O 2.74, O 2.78, Si 2.94, O 3.15", "guest_moves_Å": 0.6, "film's_largest_move_Å": 1.8}, {"top_eV": 2.11, "neighbours_at_the_top_Å": "O 2.07, O 2.50, O 2.67, Si 2.75, O 2.88, O 2.96, O 2.99", "next_site_eV": 1.74, "neighbours_there_Å": "O 2.09, O 2.45, O 2.66, O 2.69, O 2.80, O 2.90, O 3.23", "guest_moves_Å": 3.3, "film's_largest_move_Å": 1.0}], "film's_bonds_changed_at_the_end": {"broken": {"Si–O": 1, "Si–Si": 1}, "made": {"Si–O": 2}}, "lasting_change_in_the_film_eV": 0.0}}}, "run_times": ["further relaxations at one charge, in r²SCAN at the searches' cutoff, in our DFT code, 2 runs (121 atoms): 2,860 to 2,885 s each on 8 vCPUs (Intel Xeon).", "a stretch of the search for hops, in r²SCAN at the searches' cutoff, in our DFT code, 10 runs (121 atoms): 3 to 7,889 s each on 16 vCPUs (AMD EPYC, AMD EPYC 9755, Intel Xeon, Intel Xeon 6975P-C, Intel Xeon Platinum 8259CL, Intel Xeon Platinum 8375C).", "searches for saddles and their ends with a learned potential, and not DFT, 4 runs (121 atoms): 379 to 834 s each on one shared H100.", "saddles from proposed paths, in r²SCAN at the searches' cutoff, in our DFT code, 2 runs (121 atoms): 2,669 to 23,242 s each on 8 vCPUs (AMD EPYC, Intel Xeon).", "a stretch of the search for hops, in r²SCAN at the searches' cutoff, in our DFT code, 2 runs (121 atoms): 444 to 1,136 s each on one H100.", "bands that could complete a lower chain, in r²SCAN at the searches' cutoff, in our DFT code, 3 runs (121 atoms): 37 to 67 s each on one H100.", "single points in r²SCAN, with the search for lower states, in our DFT code, 6 runs (120 to 121 atoms): 287 to 1,257 s each on 8 vCPUs (AMD EPYC 9755, Intel Xeon).", "single points in r²SCAN, then r²SCAN+rVV10, then PBEsol, with the search for lower states, in our DFT code, 4 runs (121 atoms): 143 to 607 s each on 8 vCPUs (AMD EPYC 9755, Intel Xeon, Intel Xeon 6975P-C).", "single points in HSE06, then DD-PBE0, with the search for lower states, in our DFT code, 4 runs (121 atoms): 28 to 51 s each on one H100.", "relaxations of the film with the guest taken out, in r²SCAN at the searches' cutoff, in our DFT code, 2 runs (120 atoms): 322 to 378 s each on 4 vCPUs (AMD EPYC 9755)."]}